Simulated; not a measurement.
{"material": "Ag(111) on Li₃PO₄(010) (lithiophosphate structure)", "family": "metal films on oxides and halides", "design": {"metal": "Ag(111)", "substrate": "Li3PO4(010)"}, "interface": "Ag(111) on Li₃PO₄(010) (lithiophosphate structure)", "metal_structure": "fcc", "model": "A clean film on a clean face, at 0 K. It is strained to a common cell with at least six of its atoms to a layer, and never to a smaller one or a multiple of that, even where the two lattices match, so it usually meets the face at many different sites. The work of adhesion is the work to part them, or twice the metal's surface energy if that is less. The contact angle follows from it by the Young–Dupré equation.", "method": "r²SCAN+rVV10 with PAW at 450 eV, in the DFT code. The learned potential PET-MAD searched for the face's reconstruction and the film's placing, and DFT relaxed the lowest that it found, with the ceramic's lower half held and the film's outer layers rigid. There is no dipole correction. Each material's crystal and surface energy, and an insulator's band edges, were calculated once beforehand, and aren't among this design's timed runs.", "check_against_measurements": {"summary": "The work of adhesion was compared with published wetting, mostly read at second hand (Harding 1970, Ogino 1973, Li 1992, Gladkikh 2015, and others). Nearly all is of liquid drops, whose works were divided by 0.78, the median ratio of the liquids' measured tensions to the calculated surface energies. On 46 pairs, changes were 0.73 J/m² off, against 0.84 for predicting none, but changes of substrate alone were no better than predicting none, and Fe, Co and Ni on silica came out about 1 J/m² too low. So the least change is supported only for a change of metal. A single contact angle, fitted to all pairs, does better, at 0.60. Pairs that reacted in the laboratory were left out, though some are allowed here, such as Ti on MgO. The angle was not scored, and the height and the barrier are unchecked. Three pairs that were found later, on Y₂O₃ and BaTiO₃, were missed by 0.4 to 0.6 J/m², and leave those figures nearly as they are. Only 16 of the listed crystals were compared, so the rest are unchecked, as are films of Sb, Bi and compounds.", "properties": {"work of adhesion": {"bar": "missed, with an error in a change of 0.73 J/m² where at most 0.45 was allowed, and 73% of signs right where 80% were needed", "least_change_taken_as_resolved": "0.8 J/m²"}}, "failed": {"a work of adhesion's change between two substrates": "an error in a change of 0.68 J/m², against a bar of 0.45 and 0.60 for predicting no change"}}, "known_limit": "The work to part is the strained film's, while the metal's surface energy is the unstrained one. The contact angle, the cap on the work of adhesion and any interface energy therefore mix the two, and may be biased where the strain changes the film's area by over 5%, as it does in this cell. The size of that bias wasn't calculated.", "work_of_adhesion_J_per_m2": 0.53, "work_to_part_J_per_m2": 0.53, "work_to_part_before_sides_relax_J_per_m2": 0.57, "work_to_part_by_PET_MAD_J_per_m2": 0.25, "given_back_as_sides_relax_J_per_m2": {"film": 0.02, "ceramic": 0.02}, "contact_angle_degrees": 125, "metal_surface_energy_J_per_m2": 1.24, "ceramic_surface_energy_mean_of_both_faces_J_per_m2": 0.69, "first_layer_above_highest_ceramic_atom_angstrom": 2.72, "first_layer_to_nearest_ceramic_atom": {"Ag–Li": {"least_angstrom": 2.93, "mean_angstrom": 3.17, "film_atoms": 18, "film_atoms_near_the_least": 13, "near_means_within_angstrom": 0.35}, "Ag–O": {"least_angstrom": 2.63, "mean_angstrom": 3.27, "film_atoms": 18, "film_atoms_near_the_least": 7, "near_means_within_angstrom": 0.35}, "Ag–P": {"least_angstrom": 3.44, "mean_angstrom": 4.09, "film_atoms": 18, "film_atoms_near_the_least": 5, "near_means_within_angstrom": 0.35}}, "in_the_top_angstrom_of_a_cell_of_the_bare_face": "3 O, 3 Li and 1 P", "area_angstrom2": 116.6, "film_principal_strains": [-0.0355, -0.066], "angle_as_laid_between_film_shortest_in_plane_bond_and_face_shortest_repeat_degrees": 29.2, "k_mesh": [5, 1, 1], "electron_barrier_with_HSE06_edges_eV": 4.54, "ceramic_HSE06_gap_on_its_mesh_eV": 8.09, "barrier_range_over_the_middle_atoms_eV": 0.2, "barrier_definition": "The bulk's HSE06 conduction edge, lined up on the electrostatic potential at the slab's middle atoms, less the slab's r²SCAN+rVV10 Fermi level. The range is the span of those atoms' line-ups. That span is between single sites of a thin, relaxed slab, and isn't the mean's error. In 173 test designs the innermost atoms alone moved the mean by at most about 0.25 eV.", "bulk_HSE06_and_r2SCAN_edges_seconds_on_16_CPUs": 37, "crystals": ["Li₃PO₄ is indexed in Pmn21, with a = 6.056 Å, b = 5.193 Å, c = 4.814 Å, as DFT relaxed it. It started from the Crystallography Open Database's entry 9012500, which PET-MAD relaxed first."], "structure_relaxed_by_PET_MAD": {"cell_angstrom": [[4.814, 0.0, 0.0], [0.0, 24.224, 0.0], [0.0, 0.0, 29.553]], "elements": ["Li", "Li", "Li", "Li", "Li", "Li", "Li", "Li", "O", "O", "O", "O", "O", "O", "O", "O", "O", "O", "O", "O", "P", "P", "P", "P", "Li", "Li", "Li", "Li", "O", "O", "O", "O", "O", "O", "O", "O", "Li", "Li", "Li", "Li", "P", "P", "P", "P", "O", "O", "O", "O", "O", "O", "O", "O", "O", "O", "O", "O", "Li", "Li", "Li", "Li", "Li", "Li", "Li", "Li", "Li", "Li", "Li", "Li", "Li", "Li", "Li", "Li", "O", "O", "O", "O", "O", "O", "O", "O", "O", "O", "O", "O", "P", "P", "P", "P", "Li", "Li", "Li", "Li", "O", "O", "O", "O", "O", "O", "O", "O", "Li", "Li", "Li", "Li", "P", "P", "P", "P", "O", "O", "O", "O", "O", "O", "O", "O", "O", "O", "O", "O", "Li", "Li", "Li", "Li", "Li", "Li", "Li", "Li", "Ag", "Ag", "Ag", "Ag", "Ag", "Ag", "Ag", "Ag", "Ag", "Ag", "Ag", "Ag", "Ag", "Ag", "Ag", "Ag", "Ag", "Ag", "Ag", "Ag", "Ag", "Ag", "Ag", "Ag", "Ag", "Ag", "Ag", "Ag", "Ag", "Ag", "Ag", "Ag", "Ag", "Ag", "Ag", "Ag", "Ag", "Ag", "Ag", "Ag", "Ag", "Ag", "Ag", "Ag", "Ag", "Ag", "Ag", "Ag", "Ag", "Ag", "Ag", "Ag", "Ag", "Ag", "Ag", "Ag", "Ag", "Ag", "Ag", "Ag", "Ag", "Ag", "Ag", "Ag", "Ag", "Ag", "Ag", "Ag", "Ag", "Ag", "Ag", "Ag"], "positions_angstrom": [[0.079, 1.494, 5.554], [0.079, 7.551, 5.554], [0.079, 13.607, 5.554], [0.079, 19.663, 5.554], [0.078, 4.559, 5.559], [0.078, 10.615, 5.559], [0.078, 16.672, 5.559], [0.078, 22.728, 5.559], [1.936, 1.28, 5.5], [1.936, 7.336, 5.5], [1.936, 13.392, 5.5], [1.936, 19.448, 5.5], [1.937, 4.775, 5.501], [1.937, 10.831, 5.501], [1.937, 16.888, 5.501], [1.937, 22.944, 5.501], [3.994, 0.001, 6.161], [3.994, 6.057, 6.161], [3.994, 12.113, 6.161], [3.994, 18.169, 6.161], [2.44, -0.0, 6.186], [2.44, 6.056, 6.186], [2.44, 12.112, 6.186], [2.44, 18.168, 6.186], [2.407, 3.028, 6.254], [2.407, 9.084, 6.254], [2.407, 15.14, 6.254], [2.407, 21.196, 6.254], [4.375, 3.028, 6.551], [4.375, 9.084, 6.551], [4.375, 15.14, 6.551], [4.375, 21.196, 6.551], [1.975, 24.224, 7.674], [1.975, 6.055, 7.674], [1.975, 12.112, 7.674], [1.975, 18.168, 7.674], [0.003, -0.0, 7.948], [0.003, 6.056, 7.948], [0.003, 12.112, 7.948], [0.003, 18.168, 7.948], [0.051, 3.028, 8.024], [0.051, 9.084, 8.024], [0.051, 15.14, 8.024], [0.051, 21.196, 8.024], [1.588, 3.029, 8.049], [1.588, 9.085, 8.049], [1.588, 15.141, 8.049], [1.588, 21.197, 8.049], [4.346, 1.761, 8.741], [4.346, 7.818, 8.741], [4.346, 13.874, 8.741], [4.346, 19.93, 8.741], [4.346, 4.295, 8.741], [4.346, 10.351, 8.741], [4.346, 16.407, 8.741], [4.346, 22.463, 8.741], [2.415, 1.497, 8.813], [2.415, 7.553, 8.813], [2.415, 13.609, 8.813], [2.415, 19.665, 8.813], [2.415, 4.559, 8.813], [2.415, 10.615, 8.813], [2.415, 16.671, 8.813], [2.415, 22.727, 8.813], [0.003, 1.517, 10.606], [0.007, 7.569, 10.604], [0.009, 13.647, 10.609], [0.004, 19.71, 10.61], [0.005, 4.513, 10.611], [0.007, 10.592, 10.608], [0.004, 16.655, 10.607], [0.001, 22.689, 10.611], [1.935, 1.258, 10.693], [1.94, 7.306, 10.693], [1.942, 13.39, 10.695], [1.936, 19.454, 10.693], [1.94, 4.769, 10.694], [1.944, 10.853, 10.698], [1.94, 16.916, 10.695], [1.937, 22.945, 10.694], [3.99, -0.009, 11.391], [3.995, 6.038, 11.394], [3.998, 12.123, 11.399], [3.993, 18.187, 11.391], [2.451, -0.01, 11.41], [2.455, 6.038, 11.411], [2.458, 12.123, 11.414], [2.453, 18.186, 11.41], [2.401, 3.012, 11.482], [2.409, 9.077, 11.467], [2.407, 15.153, 11.476], [2.397, 21.199, 11.496], [4.373, 3.011, 11.759], [4.385, 9.079, 11.725], [4.38, 15.152, 11.746], [4.368, 21.2, 11.778], [1.953, -0.014, 12.881], [1.959, 6.031, 12.883], [1.962, 12.126, 12.888], [1.956, 18.192, 12.882], [0.0, -0.013, 13.174], [-0.0, 6.035, 13.183], [0.002, 12.123, 13.193], [0.002, 18.192, 13.177], [0.028, 2.995, 13.235], [0.034, 9.072, 13.204], [0.034, 15.173, 13.222], [0.023, 21.205, 13.254], [1.574, 2.998, 13.276], [1.582, 9.072, 13.252], [1.581, 15.169, 13.265], [1.569, 21.205, 13.293], [4.32, 1.716, 13.925], [4.324, 7.797, 13.897], [4.325, 13.909, 13.942], [4.315, 19.934, 13.962], [4.319, 4.263, 13.949], [4.325, 10.344, 13.906], [4.325, 16.454, 13.904], [4.314, 22.481, 13.951], [2.437, 1.483, 13.958], [2.445, 7.552, 13.939], [2.446, 13.647, 13.948], [2.433, 19.686, 13.972], [2.441, 4.519, 13.947], [2.446, 10.595, 13.93], [2.446, 16.688, 13.945], [2.432, 22.723, 13.975], [6.682, 24.033, 16.747], [4.28, 22.677, 16.595], [6.671, 26.739, 16.786], [4.275, 25.389, 16.597], [6.66, 29.437, 16.789], [4.261, 28.099, 16.583], [6.648, 32.11, 16.822], [4.25, 30.776, 16.737], [6.646, 34.782, 16.811], [4.241, 33.447, 16.525], [6.65, 37.447, 16.815], [4.245, 36.11, 16.772], [6.658, 40.132, 16.788], [4.248, 38.775, 16.557], [6.674, 42.828, 16.762], [4.263, 41.473, 16.63], [6.682, 45.542, 16.779], [4.276, 44.179, 16.601], [3.451, 24.011, 19.173], [5.846, 22.667, 19.221], [3.446, 26.702, 19.174], [5.843, 25.357, 19.23], [3.434, 29.389, 19.213], [5.832, 28.048, 19.222], [3.427, 32.09, 19.218], [5.83, 30.74, 19.268], [3.423, 34.772, 19.222], [5.813, 33.433, 19.23], [3.428, 37.477, 19.229], [5.826, 36.124, 19.277], [3.438, 40.161, 19.178], [5.823, 38.818, 19.226], [3.446, 42.855, 19.186], [5.838, 41.508, 19.241], [3.454, 45.545, 19.17], [5.843, 44.199, 19.22], [5.0, 24.01, 21.7], [2.593, 22.664, 21.7], [5.0, 26.701, 21.7], [2.593, 25.356, 21.7], [5.0, 29.393, 21.7], [2.593, 28.047, 21.7], [5.0, 32.085, 21.7], [2.593, 30.739, 21.7], [5.0, 34.776, 21.7], [2.593, 33.43, 21.7], [5.0, 37.468, 21.7], [2.593, 36.122, 21.7], [5.0, 40.159, 21.7], [2.593, 38.814, 21.7], [5.0, 42.851, 21.7], [2.593, 41.505, 21.7], [5.0, 45.543, 21.7], [2.593, 44.197, 21.7], [6.604, 24.01, 24.053], [4.197, 22.664, 24.053], [6.604, 26.701, 24.053], [4.197, 25.356, 24.053], [6.604, 29.393, 24.053], [4.197, 28.047, 24.053], [6.604, 32.085, 24.053], [4.197, 30.739, 24.053], [6.604, 34.776, 24.053], [4.197, 33.43, 24.053], [6.604, 37.468, 24.053], [4.197, 36.122, 24.053], [6.604, 40.159, 24.053], [4.197, 38.814, 24.053], [6.604, 42.851, 24.053], [4.197, 41.505, 24.053], [6.604, 45.543, 24.053], [4.197, 44.197, 24.053]]}, "structure_relaxed_by_DFT": {"cell_angstrom": [[4.814, 0.0, 0.0], [0.0, 24.224, 0.0], [0.0, 0.0, 29.553]], "elements": ["Li", "Li", "Li", "Li", "Li", "Li", "Li", "Li", "O", "O", "O", "O", "O", "O", "O", "O", "O", "O", "O", "O", "P", "P", "P", "P", "Li", "Li", "Li", "Li", "O", "O", "O", "O", "O", "O", "O", "O", "Li", "Li", "Li", "Li", "P", "P", "P", "P", "O", "O", "O", "O", "O", "O", "O", "O", "O", "O", "O", "O", "Li", "Li", "Li", "Li", "Li", "Li", "Li", "Li", "Li", "Li", "Li", "Li", "Li", "Li", "Li", "Li", "O", "O", "O", "O", "O", "O", "O", "O", "O", "O", "O", "O", "P", "P", "P", "P", "Li", "Li", "Li", "Li", "O", "O", "O", "O", "O", "O", "O", "O", "Li", "Li", "Li", "Li", "P", "P", "P", "P", "O", "O", "O", "O", "O", "O", "O", "O", "O", "O", "O", "O", "Li", "Li", "Li", "Li", "Li", "Li", "Li", "Li", "Ag", "Ag", "Ag", "Ag", "Ag", "Ag", "Ag", "Ag", "Ag", "Ag", "Ag", "Ag", "Ag", "Ag", "Ag", "Ag", "Ag", "Ag", "Ag", "Ag", "Ag", "Ag", "Ag", "Ag", "Ag", "Ag", "Ag", "Ag", "Ag", "Ag", "Ag", "Ag", "Ag", "Ag", "Ag", "Ag", "Ag", "Ag", "Ag", "Ag", "Ag", "Ag", "Ag", "Ag", "Ag", "Ag", "Ag", "Ag", "Ag", "Ag", "Ag", "Ag", "Ag", "Ag", "Ag", "Ag", "Ag", "Ag", "Ag", "Ag", "Ag", "Ag", "Ag", "Ag", "Ag", "Ag", "Ag", "Ag", "Ag", "Ag", "Ag", "Ag"], "positions_angstrom": [[0.079, 1.494, 5.554], [0.079, 7.551, 5.554], [0.079, 13.607, 5.554], [0.079, 19.663, 5.554], [0.078, 4.559, 5.559], [0.078, 10.615, 5.559], [0.078, 16.672, 5.559], [0.078, 22.728, 5.559], [1.936, 1.28, 5.5], [1.936, 7.336, 5.5], [1.936, 13.392, 5.5], [1.936, 19.448, 5.5], [1.937, 4.775, 5.501], [1.937, 10.831, 5.501], [1.937, 16.888, 5.501], [1.937, 22.944, 5.501], [3.994, 0.001, 6.161], [3.994, 6.057, 6.161], [3.994, 12.113, 6.161], [3.994, 18.169, 6.161], [2.44, -0.0, 6.186], [2.44, 6.056, 6.186], [2.44, 12.112, 6.186], [2.44, 18.168, 6.186], [2.407, 3.028, 6.254], [2.407, 9.084, 6.254], [2.407, 15.14, 6.254], [2.407, 21.196, 6.254], [4.375, 3.028, 6.551], [4.375, 9.084, 6.551], [4.375, 15.14, 6.551], [4.375, 21.196, 6.551], [1.975, 24.224, 7.674], [1.975, 6.055, 7.674], [1.975, 12.112, 7.674], [1.975, 18.168, 7.674], [0.003, -0.0, 7.948], [0.003, 6.056, 7.948], [0.003, 12.112, 7.948], [0.003, 18.168, 7.948], [0.051, 3.028, 8.024], [0.051, 9.084, 8.024], [0.051, 15.14, 8.024], [0.051, 21.196, 8.024], [1.588, 3.029, 8.049], [1.588, 9.085, 8.049], [1.588, 15.141, 8.049], [1.588, 21.197, 8.049], [4.346, 1.761, 8.741], [4.346, 7.818, 8.741], [4.346, 13.874, 8.741], [4.346, 19.93, 8.741], [4.346, 4.295, 8.741], [4.346, 10.351, 8.741], [4.346, 16.407, 8.741], [4.346, 22.463, 8.741], [2.415, 1.497, 8.813], [2.415, 7.553, 8.813], [2.415, 13.609, 8.813], [2.415, 19.665, 8.813], [2.415, 4.559, 8.813], [2.415, 10.615, 8.813], [2.415, 16.671, 8.813], [2.415, 22.727, 8.813], [0.004, 1.525, 10.621], [0.007, 7.574, 10.62], [0.008, 13.654, 10.625], [0.005, 19.714, 10.622], [0.008, 4.508, 10.625], [0.008, 10.588, 10.622], [0.004, 16.65, 10.62], [0.004, 22.686, 10.622], [1.938, 1.26, 10.697], [1.944, 7.304, 10.697], [1.945, 13.392, 10.699], [1.939, 19.455, 10.696], [1.943, 4.769, 10.698], [1.945, 10.857, 10.698], [1.939, 16.92, 10.697], [1.937, 22.949, 10.696], [3.994, -0.008, 11.394], [4.0, 6.037, 11.399], [4.0, 12.123, 11.404], [3.995, 18.186, 11.394], [2.453, -0.008, 11.417], [2.458, 6.037, 11.419], [2.458, 12.124, 11.421], [2.454, 18.187, 11.417], [2.405, 3.015, 11.508], [2.413, 9.08, 11.482], [2.407, 15.156, 11.497], [2.402, 21.202, 11.514], [4.377, 3.014, 11.778], [4.384, 9.081, 11.74], [4.378, 15.154, 11.763], [4.374, 21.201, 11.787], [1.955, -0.011, 12.886], [1.962, 6.032, 12.89], [1.962, 12.126, 12.892], [1.957, 18.194, 12.886], [-0.004, -0.012, 13.183], [-0.002, 6.035, 13.198], [-0.004, 12.122, 13.206], [-0.004, 18.192, 13.186], [0.029, 2.996, 13.259], [0.036, 9.073, 13.223], [0.031, 15.176, 13.245], [0.026, 21.206, 13.268], [1.579, 3.001, 13.297], [1.586, 9.075, 13.258], [1.58, 15.171, 13.281], [1.574, 21.206, 13.307], [4.321, 1.714, 13.941], [4.329, 7.795, 13.912], [4.322, 13.91, 13.96], [4.316, 19.933, 13.968], [4.319, 4.264, 13.972], [4.328, 10.343, 13.926], [4.323, 16.458, 13.924], [4.316, 22.482, 13.961], [2.436, 1.478, 13.984], [2.448, 7.554, 13.948], [2.438, 13.646, 13.964], [2.431, 19.683, 13.993], [2.436, 4.528, 13.981], [2.447, 10.597, 13.946], [2.441, 16.694, 13.97], [2.43, 22.728, 13.996], [6.701, 24.023, 16.758], [4.298, 22.67, 16.603], [6.69, 26.722, 16.784], [4.292, 25.376, 16.619], [6.678, 29.421, 16.797], [4.279, 28.081, 16.597], [6.664, 32.097, 16.801], [4.265, 30.765, 16.71], [6.663, 34.779, 16.815], [4.255, 33.443, 16.603], [6.67, 37.449, 16.806], [4.262, 36.114, 16.741], [6.679, 40.138, 16.794], [4.267, 38.785, 16.586], [6.695, 42.829, 16.768], [4.284, 41.479, 16.649], [6.7, 45.538, 16.774], [4.294, 44.178, 16.601], [3.466, 24.01, 19.148], [5.86, 22.666, 19.177], [3.462, 26.701, 19.144], [5.857, 25.355, 19.187], [3.452, 29.388, 19.174], [5.848, 28.046, 19.181], [3.445, 32.089, 19.17], [5.845, 30.739, 19.217], [3.443, 34.774, 19.184], [5.834, 33.431, 19.19], [3.447, 37.477, 19.18], [5.843, 36.125, 19.226], [3.455, 40.163, 19.154], [5.841, 38.818, 19.184], [3.462, 42.856, 19.155], [5.853, 41.51, 19.198], [3.468, 45.545, 19.138], [5.858, 44.2, 19.176], [4.986, 24.011, 21.621], [2.579, 22.666, 21.621], [4.986, 26.703, 21.621], [2.579, 25.357, 21.621], [4.986, 29.395, 21.621], [2.579, 28.049, 21.621], [4.986, 32.086, 21.621], [2.579, 30.74, 21.621], [4.986, 34.778, 21.621], [2.579, 33.432, 21.621], [4.986, 37.469, 21.621], [2.579, 36.124, 21.621], [4.986, 40.161, 21.621], [2.579, 38.815, 21.621], [4.986, 42.853, 21.621], [2.579, 41.507, 21.621], [4.986, 45.544, 21.621], [2.579, 44.198, 21.621], [6.59, 24.011, 23.974], [4.183, 22.666, 23.974], [6.59, 26.703, 23.974], [4.183, 25.357, 23.974], [6.59, 29.395, 23.974], [4.183, 28.049, 23.974], [6.59, 32.086, 23.974], [4.183, 30.74, 23.974], [6.59, 34.778, 23.974], [4.183, 33.432, 23.974], [6.59, 37.469, 23.974], [4.183, 36.124, 23.974], [6.59, 40.161, 23.974], [4.183, 38.815, 23.974], [6.59, 42.853, 23.974], [4.183, 41.507, 23.974], [6.59, 45.544, 23.974], [4.183, 44.198, 23.974]]}, "run_times": ["search of a film's placings with PET-MAD (200 atoms): 195 s on 16 vCPUs (AMD EPYC).", "r²SCAN+rVV10 relaxation of a slab, 5 runs (72 to 200 atoms): 49 to 442 s each on 16 vCPUs (AMD EPYC).", "r²SCAN+rVV10 levels of a slab (200 atoms): 170 s on 16 vCPUs (AMD EPYC)."]}